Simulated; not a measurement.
{"formula": "CuSb3(PO4)6", "space_group": "R3", "property": "band gap", "method": {"name": "HSE06, without phonons or spin–orbit coupling, but for the values that name the coupling", "program": "dft", "known_error": "In our tests on nine magnetic oxides of copper, HSE06's gap was always wider than the measured one, by 1.4 eV on average."}, "notes": ["The least direct gap is taken within one spin.", "Excitations within a partly filled d shell can absorb light far below this gap.", "That is with the moments along c, and is only an estimate, since a magnet's band edges may be other states in the two methods.", "Coordinates of k are in the reciprocal axes of the conventional cell.", "The remaining notes are on the crystal's structure and ground state.", "r²SCAN can choose the wrong magnetic order, or give one to a crystal that really has none."], "caution": "The crystal's structure or ground state is in some doubt; see the notes after the results.", "values": {"band_gap_eV": 2.98, "gap_type": "between opposite spins", "valence_top_at": "Γ", "conduction_bottom_at": "zone-boundary point k = (0, 0.5, 1)", "least_direct_gap_eV": 3.0, "least_direct_gap_at": "zone-boundary point k = (0, 0.5, 1)", "band_gap_with_spin_orbit_eV": 2.98}, "structure": {"cell": {"a": 8.249, "c": 22.211}, "sites": [["Cu", "3a", 0, 0, 0.0042], ["Sb", "3a", 0, 0, 0.213], ["Sb", "3a", 0, 0, 0.498], ["Sb", "3a", 0, 0, 0.7059], ["P", "9b", 0.0036, 0.2839, 0.1026], ["P", "9b", 0.0052, 0.7126, 0.6065], ["O", "9b", 0.0849, 0.2223, 0.7563], ["O", "9b", 0.0005, 0.8019, 0.5456], ["O", "9b", -0.0335, 0.7989, 0.2668], ["O", "9b", 0.0887, 0.2221, 0.0544], ["O", "9b", 0.1439, 0.4616, 0.8309], ["O", "9b", 0.1963, 0.7526, 0.322], ["O", "9b", 0.1311, 0.4969, 0.1114], ["O", "9b", 0.2011, 0.7589, 0.6198]], "relaxed_in": "r²SCAN", "starting_structure": "a calculated one from the Materials Project"}, "ground_state": {"method": "r²SCAN", "program": "dft", "energy_above_hull_meV_per_atom": 0, "band_gap_eV": 1.62, "band_gap_with_spin_orbit_eV": 1.61, "magnetic_order": "ferromagnetic", "kind_of_order_is_decided_in_this_method": false}, "notes_on_the_results": {"notes": ["The valence top is in the majority spin, and the conduction bottom in the other.", "Spin–orbit coupling doesn't change the gap in r²SCAN on this structure, and so is taken not to change HSE06's.", "The remaining notes are on the crystal's structure and ground state.", "The crystal's relaxation moved far from the starting structure.", "Learned potentials relaxed some other structures of this formula and put them higher, and DFT didn't calculate them, so one may still be lower.", "The magnetic order is undecided, since the lowest states are too close to rank with confidence. The spins lie 8.2 Å or more apart and hardly couple, so they would be paramagnetic at all but the lowest temperatures."]}, "run_times": {"this_property": ["HSE06 single point with band energies (34 atoms, 16 k-points, bands at 3 k-points, spin-polarised): 96 s on 16 vCPUs (AMD EPYC)."]}}